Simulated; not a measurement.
{"formula": "Ba2Ni5Sn4", "space_group": "C2/m", "property": "relaxed structure and formation energy", "method": {"name": "r²SCAN", "program": "dft", "known_error": "On alloys and other crystals with few anions or none in our tests, it missed measured formation enthalpies by 0.05 eV per atom and volumes by 1.5% on average. Its competing phases and elements may have used any of our builds. Put on one zero, their energies agreed within 0.13 meV per atom in nine of ten, but about one magnetic run in fifty ended in another state."}, "notes": ["A learned potential took the relaxation's first steps, and DFT finished it. No distortion of lower symmetry was looked for, except any that an order of spins or orbitals brings, so the crystal may be unstable against one.", "The values with spin–orbit coupling rest on a further run, with no atom moved. All the others leave it out.", "The hull is built from a list of measured and predicted phases of these elements, in the same method. Most of those were relaxed by a learned potential and then loosely by DFT, which in a few left the potential's cell as it was.", "In our tests the cohesive energies of 22 transition metals missed by 0.4 eV per atom on average, and a compound carries its elements' errors in proportion.", "The states at the Fermi level are averaged over about 0.1 eV.", "A label such as Ni1 counts that element's sites, in the structure's order.", "The formation energy is relative to bcc Ba, ferromagnetic fcc Ni and grey Sn.", "Our list of phases has no other structure of this formula, so none was compared.", "r²SCAN puts grey tin, the reference for Sn, about 0.1 eV per atom too far below white tin, the metal (against the real difference in Mehl et al., arXiv:2010.07168). So a metal's formation energy can be about 0.1 eV too high for each Sn atom, as our fit to measured intermetallics also finds, with a wide scatter. That changes its energy above the hull only where elemental Sn is a competing phase."], "values": {"formation_energy_eV_per_atom": -0.338, "energy_above_hull_meV_per_atom": 67, "cohesive_energy_eV_per_atom": 4.01, "band_gap_eV": 0.0, "states_at_fermi_level_per_eV_per_atom": 0.61, "unenhanced_sommerfeld_coefficient_mJ_per_K2_per_mol_of_atoms": 1.43, "density_g_per_cm3": 7.02, "volume_Å3_per_atom": 22.42, "magnetic_order": "none", "formation_energy_with_spin_orbit_eV_per_atom": -0.339, "band_gap_with_spin_orbit_eV": 0.0, "states_at_fermi_level_with_spin_orbit_per_eV_per_atom": 0.61, "dimensions_of_bonding": 3, "is_polar": false, "nearest_neighbours_Å": {"Ni–Ni": 2.44, "Ni–Sn": 2.48, "Ba–Ni": 3.37}, "neighbours": {"Ba": "4 Ni (2 at 3.37, 1 at 3.57 and 1 at 3.99 Å), 8 Sn at 3.53 to 4.02 Å and 3 Ba (2 at 4.27 and 1 at 4.35 Å) [4 more Ni at 4.12 to 4.22 Å]", "Ni1": "6 Ni (2 at 2.44 and 4 at 2.70 Å) and 6 Sn (4 at 2.84 and 2 at 2.91 Å)", "Ni2": "3 Ni (1 at 2.44 and 2 at 2.91 Å), 4 Sn (2 at 2.52 and 2 at 2.58 Å) and 2 Ba at 3.37 Å", "Ni3": "4 Sn (3 at 2.48 and 1 at 2.50 Å), 4 Ni (2 at 2.70 and 2 at 2.91 Å) and 1 Ba at 3.57 Å [1 more Ni at 3.30 Å]", "Sn1": "4 Ni (2 at 2.48, 1 at 2.52 and 1 at 2.91 Å) and 5 Ba (1 at 3.59, 2 at 3.62 and 2 at 3.69 Å)", "Sn2": "7 Ni at 2.48 to 2.84 Å and 2 Ba at 3.53 Å [1 more Ba at 4.02 Å]"}, "shortest_distances_of_other_pairs_Å": {"Sn–Sn": 3.74}, "lowest_mixture_of_other_formulas": [{"formula": "Ni3Sn2", "space_group": "Pnma", "share_of_atoms": 0.455, "formation_energy_eV_per_atom": -0.215, "structure_is_from": "the Materials Project"}, {"formula": "BaSn", "space_group": "Cmcm", "share_of_atoms": 0.364, "formation_energy_eV_per_atom": -0.846, "structure_is_from": "the Materials Project"}, {"formula": "Ni", "share_of_atoms": 0.182}], "energy_above_that_mixture_meV_per_atom": 67}, "structure": {"cell": {"a": 13.144, "b": 4.274, "c": 9.608, "beta": 113.99}, "sites": [["Ba", "4i", 0.3235, 0, 0.35], ["Ni", "2a", 0, 0, 0], ["Ni", "4i", 0.1438, 0, 0.9004], ["Ni", "4i", 0.4799, 0, 0.819], ["Sn", "4i", 0.0429, 0, 0.3221], ["Sn", "4i", 0.3463, 0, 0.9448]], "relaxed_in": "r²SCAN", "before_relaxation": {"source": "a guess, made by putting other elements into another crystal's structure, and relaxing or resizing it with learned potentials", "space_group": "C2/m", "cell": {"a": 13.17, "b": 4.275, "c": 9.457, "beta": 113.34}, "sites": [["Ba", "4i", 0.3198, 0, 0.353], ["Ni", "2a", 0, 0, 0], ["Ni", "4i", 0.1481, 0, 0.9016], ["Ni", "4i", 0.482, 0, 0.8169], ["Sn", "4i", 0.0373, 0, 0.3229], ["Sn", "4i", 0.3477, 0, 0.9432]]}}, "notes_on_the_results": {"notes": ["The relaxed crystal is itself among the listed phases, one built by analogy with a form of Ba₂Ni₅Ge₄.", "No lower state came from starting with parallel or opposed spins."]}, "run_times": {"relaxation_and_ground_state": ["The learned potential PET-OMat, first guess at the structure, which DFT may not use (11 atoms): 9 s on 4 vCPUs (Intel Xeon).", "r²SCAN single point, 3 runs (11 atoms): from 17 s (144 k-points, light settings) to 20 s (36 k-points, spin-polarised) on 4 vCPUs (Intel Xeon), summing to 55 s.", "r²SCAN single point, 9 runs: from 6 s (11 atoms, 144 k-points, spin-polarised, light settings) to 41 s (22 atoms, 80 k-points, spin-polarised, light settings) on 16 vCPUs, summing to 4.2 min.", "r²SCAN relaxation (11 atoms, 180 k-points, 7 steps): 18 s on 16 vCPUs (AMD EPYC).", "r²SCAN single point with band energies (11 atoms, 200 k-points, bands at 270 k-points): 34 s on 16 vCPUs (Intel Xeon).", "r²SCAN single point with density of states (11 atoms, 100 k-points, 800-point k-mesh for the density of states): 10 s on 16 vCPUs (AMD EPYC).", "r²SCAN+SOC single point with density of states (11 atoms, 100 k-points, 800-point k-mesh for the density of states): 58 s on 16 vCPUs (AMD EPYC).", "Together these used 1.7 vCPU-hours."]}}